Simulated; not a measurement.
{"formula": "Ag2SnTe3", "space_group": "Cmc2_1", "property": "surface energy and band edges", "of": {"face": "(0 0 1)", "terminations": ["2 Ag, with Sn at 0.18 Å beneath it as cut", "3 Te, with Sn at 0.83 Å beneath it as cut"]}, "method": {"name": "r²SCAN+rVV10 on a slab", "program": "dft"}, "notes": ["The cut breaks 3.8 Ag–Te (2.76 Å) and 1.9 Sn–Te (2.86 Å) bonds per nm², for the two new faces together.", "The slab's two sides differ, so its energy and stress are their means, and any pair of numbers is in the order of the terminations.", "The slab is bare and stoichiometric. A learned potential (PET-OMat) chose its cut.", "The values leave out spin–orbit coupling.", "The remaining notes are on the crystal's structure and ground state.", "The ground state's two gaps alone don't show whether spin–orbit coupling has inverted the bands.", "r²SCAN+rVV10 puts Cu's and Ag's filled d levels too high, so such a compound's gap is typically 0.6 to 1.1 eV too narrow, and can close.", "With spin–orbit coupling a gap in r²SCAN+rVV10 is usually too narrow, unless the bands are inverted, so it needn't be nearer the real one than the gap without."], "caution": "Some of these results are doubtful; see the notes after them.", "values": {"mean_surface_energy_J_per_m2": null, "ionisation_energy_eV": null, "electron_affinity_eV": null}, "structure": {"cell": {"a": 13.549, "b": 7.816, "c": 7.472}, "sites": [["Ag", "8b", 0.1654, 0.1611, 0], ["Sn", "4a", 0, 0.3297, 0.4764], ["Te", "4a", 0, 0.3265, 0.8597], ["Te", "8b", 0.1693, 0.17, 0.369]], "relaxed_in": "r²SCAN+rVV10", "starting_structure": "a calculated one from the Open Quantum Materials Database", "slab": {"atoms": 36, "thickness_A": 22.4, "surface_cell": {"a": 7.82, "b": 7.82, "gamma": 60.0}}}, "ground_state": {"method": "r²SCAN+rVV10", "program": "dft", "energy_above_hull_meV_per_atom": 48, "magnetic_order": "none"}, "notes_on_the_results": {"notes": ["As cut, the slab seems to have an electric field inside, from a polar cut or from charge that passes between its sides, and it wasn't relaxed. Another termination of this face needn't have one. Such a field tilts a slab's levels, and makes its energy depend on its thickness. So its figures are unreliable, and none is given as a value.", "The remaining notes are on the crystal's structure and ground state.", "Another structure of this formula, one built by analogy in space group Cc, lies 9 meV per atom below the crystal."], "on_the_method": {"known_error": "None applies, since it gives no value."}}, "run_times": {"this_property": ["The learned potential PET-OMat, first guess at the structure, which DFT may not use (12 atoms): 13 s on 4 vCPUs (AMD EPYC).", "The learned potential PET-OMat, screening and relaxations of candidate slabs, 4 runs (at most 128 atoms): from 49 s (1 face) to 7.2 min (12 faces) on 16 vCPUs (AMD EPYC), summing to 11 min.", "r²SCAN+rVV10 relaxation in a fixed cell, 8 runs (cell with vacuum): from 31 s (24 atoms, 9 k-points, 9 steps) to 2.1 min (36 atoms, 20 k-points, 5 steps) on 16 vCPUs (AMD EPYC), summing to 8.1 min.", "r²SCAN+rVV10 single point, 16 runs: from 15 s (24 atoms, 9 k-points, cell with vacuum) to 2.9 min (48 atoms, 35 k-points, cell with vacuum) on 16 vCPUs, summing to 17 min.", "r²SCAN+rVV10 single point, 5 runs: from 22 s (12 atoms, 80 k-points) to 41 s (12 atoms, 84 k-points) on 4 vCPUs (AMD EPYC), summing to 2.4 min.", "r²SCAN+rVV10 single point with band energies, 3 runs (36 atoms, 16 k-points, bands at 16 k-points, cell with vacuum): 52 to 96 s each on 16 vCPUs (AMD EPYC), summing to 3.5 min.", "r²SCAN+rVV10 single point with band energies, 2 runs (12 atoms, bands at 1 k-point): 15 s (36 k-points) and 19 s (60 k-points) on 4 vCPUs (AMD EPYC).", "HSE06 single point with band energies (12 atoms, 36 k-points, bands at 3 k-points): 47 s on 16 vCPUs (AMD EPYC).", "HSE06 single point (12 atoms, 36 k-points): 2.4 min on 16 vCPUs (AMD EPYC).", "HSE06 single point with band energies (12 atoms, 36 k-points, bands at 4 k-points): 74 s on 16 vCPUs (AMD EPYC).", "HSE06 single point, 2 runs (24 atoms, 9 k-points, cell with vacuum): 84 to 98 s each on 16 vCPUs (AMD EPYC).", "Together these used 13 vCPU-hours.", "These runs were for 6 cuts of its faces together."]}}